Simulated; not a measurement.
{"material": "amorphous SiO₂/largely crystalline HfO₂ with an oxide layer of 75% Ge and 25% Al", "family": "dipole layers between amorphous silica and largely crystalline hafnia", "design": {"dopant": "Ge", "codopant": "Al", "share": 25}, "added_cations_1e14_per_cm2": {"Al": 1.81, "Ge": 5.44}, "method": "Learned potentials made this structure. NEP89 quenched the two films, and PET-MAD relaxed them, and then, with every mass set to 25 u, melted the middle of the stack at 5000 K, held it at 3200 K for 4.5 ps, cooled it to 1400 K in 9 ps and then to 100 K, and relaxed it. r²SCAN at 500 eV (PAW, Γ point, dipole correction) then relaxed it for up to 12 steps, towards 0.12 eV/Å. Atoms tagged 0 stayed where the potentials put them, and those tagged 2 moved as one body. The undoped stacks' and crystalline oxides' values were calculated beforehand in the DFT code, with the same PAW files. A threshold shift is the vacuum step of a blank, which is the same stack with a layer of HfO₂, less this stack's.", "check_against_measurements": "This method missed its check: for six elements, differences between mean shifts were 0.32 V off, where 0.25 was allowed and predicting no change gives 0.44. That supports a large change's direction, and not its size. The other quantities are unchecked. Measured with Al alone, in other stacks: +40 mV for each 10¹⁴/cm² (Suarez-Segovia et al., IEEE Electron Device Letters), and +0.12 V for 0.56 nm of its oxide (Zheng et al., IEEE Transactions on Electron Devices, 2022). No measured shift was compared for Ge.", "limits": "There is no silicon channel, gate metal or fixed charge, and the layer was put at the interface by hand. The potentials have no explicit long-range electrostatics. PET-MAD's energies favour large dipoles more than r²SCAN's do, so it probably exaggerates differences between layers. The slab's free faces can set its gap. The melt's height is fixed by an assumed volume for each oxide, which the added thickness mostly repeats.", "note": "This is one small glass. Its step scatters from glass to glass by 0.6 to 1.2 V, depending on the layer, so only the mean of many is a prediction. A state's shares are as the DFT code divides it among the atoms, and another division would give other shares.", "zero_of_the_shifts": "The blank only adds HfO₂ to HfO₂, which should shift nothing, yet its vacuum step lies 0.26 ± 0.05 V from that of the stack with no layer, for an unknown cause. So the zero of these shifts is unsure by about that much, and those from the blank were mostly more negative than the measured ones.", "threshold_shift_of_all_cells_V": {"mean": 0.017, "standard_error": 0.077, "cells": 126, "mean_from_the_stack_with_no_layer": 0.277}, "r2SCAN": {"vacuum_step_hafnia_less_silica_eV": -0.697, "slab_gap_eV": 3.947, "highest_filled_state_shares": {"O": 0.96, "Si": 0.0, "Hf": 0.03, "Ge": 0.0, "Al": 0.0}, "lowest_empty_state_shares": {"O": 0.49, "Si": 0.02, "Hf": 0.28, "Ge": 0.21, "Al": 0.0}, "threshold_shift_V": -0.31, "largest_force_left_eV_per_angstrom": 0.066, "dopants": {"Al": {"effective_coordination_number": 3.91, "oxygen_bond_angstrom": 1.787, "share_of_its_oxygens_on_Si": 0.25, "share_of_its_oxygens_on_Hf": 0.75}, "Ge": {"effective_coordination_number": 4.03, "oxygen_bond_angstrom": 1.764, "share_of_its_oxygens_on_Si": 0.5, "share_of_its_oxygens_on_Hf": 0.46}}, "Si_O_Si_bridges": 38, "oxygens_on_one_Si": 19, "O_O_bonds": 0}, "structure_from_the_learned_potentials": {"cell_angstrom": [10.5, 10.5, 29.0], "elements": "O Si O Si O O O O O O Si O Si O O O O Si O Si O O O Si O O Si O O O O Si Si Si O O Si O Si O O O O O O O Si Si Si O Si O Si Si O Si O O O O Si O Si Si O O O O O O Si O O Hf O O Hf Hf Hf Hf O Hf O O Hf O Hf Hf Hf Hf O Hf O O O Hf O O Hf Hf O O O O O O O O O O O Hf Hf O O O O O Hf O Hf Hf O Hf Hf O O O Hf O O O O O O O Hf O O O O O O O O O O O O O Ge O O Al Ge O O Al Ge O O O Ge Ge O O Ge", "tags": "01110011101001001010010001100110000011100011000111010000011110111111101121121222211212222111122112211222212212121121222121121112222112111112121111111111111111111111111", "positions_angstrom": [[3.092, 1.121, 7.698], [7.73, 0.008, 10.484], [5.575, 4.022, 13.35], [5.577, 9.952, 12.343], [2.183, 6.984, 5.907], [3.866, 6.94, 7.947], [1.204, 2.041, 9.74], [0.115, 7.642, 10.642], [2.698, 0.876, 11.945], [9.058, 6.115, 8.616], [3.032, 10.111, 11.002], [5.565, 9.463, 7.54], [1.804, 0.98, 8.663], [0.459, 5.128, 10.262], [3.583, 2.873, 5.884], [0.832, 9.074, 6.545], [6.827, 3.9, 10.713], [8.568, 6.41, 7.106], [2.294, 10.231, 9.563], [7.041, 9.083, 8.101], [3.903, 4.361, 8.181], [0.636, 8.745, 13.214], [1.005, 6.893, 8.218], [4.42, 4.039, 6.667], [9.868, 6.897, 6.216], [5.41, 8.384, 12.707], [9.383, 0.974, 15.387], [9.535, 0.22, 5.537], [8.294, 2.97, 8.166], [1.639, 6.428, 12.45], [4.653, 10.134, 11.01], [8.001, 0.454, 6.07], [0.483, 0.132, 6.272], [3.167, 1.306, 6.093], [6.786, 10.088, 5.332], [8.024, 4.979, 6.483], [5.185, 4.712, 14.793], [9.05, 5.105, 15.298], [9.297, 3.963, 14.107], [7.524, 7.674, 7.347], [7.779, 2.079, 5.891], [0.487, 0.898, 7.719], [7.237, 9.156, 9.687], [6.637, 6.089, 12.297], [7.997, 10.326, 7.599], [5.934, 3.531, 6.873], [3.774, 6.914, 6.303], [7.788, 2.88, 9.794], [1.856, 2.092, 12.579], [2.508, 8.679, 11.498], [7.532, 3.424, 6.815], [5.143, 6.388, 14.529], [3.947, 5.738, 9.054], [5.308, 9.598, 5.943], [4.627, 8.132, 5.591], [0.841, 7.464, 6.694], [4.285, 0.281, 5.525], [8.528, 10.3, 14.622], [7.119, 10.296, 11.96], [9.358, 0.144, 10.449], [6.756, 4.465, 12.285], [4.343, 5.45, 5.839], [10.488, 6.473, 9.463], [6.134, 7.157, 13.414], [7.114, 1.402, 9.895], [9.19, 2.961, 10.576], [2.195, 3.526, 11.843], [3.974, 5.868, 10.558], [8.085, 3.993, 13.058], [1.712, 0.873, 5.46], [1.162, 7.904, 11.941], [9.38, 2.436, 14.694], [3.778, 3.01, 21.661], [3.766, 7.578, 16.304], [3.674, 4.388, 15.205], [8.979, 8.256, 23.616], [2.777, 2.746, 15.858], [10.275, 3.005, 23.244], [2.364, 8.258, 22.143], [5.027, 3.006, 23.246], [6.499, 10.006, 21.854], [6.988, 1.268, 17.964], [10.059, 9.774, 18.4], [9.028, 6.505, 21.658], [3.921, 9.934, 19.454], [8.978, 1.258, 23.616], [10.275, 6.505, 23.244], [10.277, 10.005, 23.245], [7.612, 1.256, 22.14], [1.526, 4.618, 18.138], [7.499, 6.382, 18.218], [3.865, 6.469, 19.554], [1.13, 5.325, 16.206], [9.027, 10.005, 21.659], [3.73, 8.259, 23.619], [6.411, 4.625, 18.057], [0.367, 0.192, 15.548], [3.729, 4.762, 23.62], [2.363, 4.759, 22.144], [9.07, 6.402, 19.504], [6.119, 4.403, 16.076], [0.92, 4.756, 23.666], [3.729, 1.259, 23.618], [8.979, 4.757, 23.617], [1.25, 6.508, 21.855], [2.407, 6.569, 18.072], [9.029, 3.006, 21.658], [6.172, 8.255, 23.664], [2.067, 10.185, 18.351], [6.501, 3.005, 21.855], [10.29, 4.716, 19.178], [5.027, 10.005, 23.245], [0.568, 0.94, 17.779], [5.11, 8.042, 19.999], [6.171, 1.256, 23.667], [5.057, 6.486, 17.694], [1.25, 3.006, 21.857], [1.25, 10.008, 21.856], [7.614, 4.756, 22.14], [9.816, 7.902, 15.381], [2.362, 1.257, 22.144], [1.167, 8.321, 18.471], [2.57, 8.268, 20.009], [7.612, 8.256, 22.141], [6.319, 8.164, 18.396], [0.243, 1.961, 19.377], [8.065, 1.188, 19.867], [3.778, 10.007, 21.66], [5.026, 6.505, 23.244], [6.499, 6.505, 21.854], [3.779, 6.509, 21.66], [7.869, 4.738, 20.083], [7.437, 8.861, 16.854], [0.921, 8.256, 23.668], [5.594, 2.591, 18.613], [5.876, 10.279, 18.821], [9.085, 3.027, 19.596], [5.004, 4.71, 19.652], [3.398, 1.421, 19.869], [0.921, 1.255, 23.668], [4.165, 8.779, 17.761], [6.171, 4.755, 23.666], [7.866, 8.349, 19.9], [10.129, 6.908, 17.732], [1.086, 2.762, 16.945], [0.092, 4.424, 13.274], [1.871, 8.311, 16.065], [4.74, 8.944, 15.295], [6.342, 0.884, 16.126], [7.443, 7.67, 14.202], [10.163, 6.218, 16.085], [3.667, 1.026, 16.061], [9.015, 1.136, 16.966], [9.258, 9.485, 19.921], [10.276, 1.624, 10.694], [7.914, 3.231, 17.966], [2.482, 4.819, 20.025], [0.724, 9.03, 14.919], [4.99, 0.186, 15.296], [0.298, 1.652, 12.338], [3.245, 3.526, 17.95], [5.143, 0.436, 13.556], [1.101, 4.874, 11.907], [4.085, 3.068, 19.528], [2.063, 2.233, 14.14], [10.394, 8.004, 20.024], [8.178, 8.732, 15.327]]}, "structure_after_r2SCAN": {"cell_angstrom": [10.5, 10.5, 29.0], "elements": "O Si O Si O O O O O O Si O Si O O O O Si O Si O O O Si O O Si O O O O Si Si Si O O Si O Si O O O O O O O Si Si Si O Si O Si Si O Si O O O O Si O Si Si O O O O O O Si O O Hf O O Hf Hf Hf Hf O Hf O O Hf O Hf Hf Hf Hf O Hf O O O Hf O O Hf Hf O O O O O O O O O O O Hf Hf O O O O O Hf O Hf Hf O Hf Hf O O O Hf O O O O O O O Hf O O O O O O O O O O O O O Ge O O Al Ge O O Al Ge O O O Ge Ge O O Ge", "tags": "01110011101001001010010001100110000011100011000111010000011110111111101121121222211212222111122112211222212212121121222121121112222112111112121111111111111111111111111", "positions_angstrom": [[3.092, 1.121, 7.698], [7.774, -0.107, 10.489], [5.517, 3.798, 13.147], [5.558, 9.713, 12.172], [2.183, 6.984, 5.907], [3.866, 6.94, 7.947], [1.215, 2.01, 9.748], [0.106, 7.53, 10.622], [2.808, 0.773, 11.711], [9.058, 6.115, 8.616], [3.07, 9.955, 10.825], [5.565, 9.463, 7.54], [1.804, 0.98, 8.663], [0.52, 5.035, 10.146], [3.583, 2.873, 5.884], [0.832, 9.074, 6.545], [6.81, 3.748, 10.584], [8.568, 6.41, 7.106], [2.243, 10.134, 9.442], [7.041, 9.083, 8.101], [3.903, 4.361, 8.181], [0.734, 8.65, 13.077], [1.005, 6.893, 8.218], [4.42, 4.039, 6.667], [9.868, 6.897, 6.216], [5.453, 8.126, 12.471], [9.52, 0.726, 15.168], [9.535, 0.22, 5.537], [8.294, 2.97, 8.166], [1.668, 6.294, 12.383], [4.694, 9.912, 10.8], [8.001, 0.454, 6.07], [0.483, 0.132, 6.272], [3.167, 1.306, 6.093], [6.786, 10.088, 5.332], [8.024, 4.979, 6.483], [5.234, 4.465, 14.619], [9.045, 4.868, 15.091], [9.305, 3.714, 13.923], [7.524, 7.674, 7.347], [7.779, 2.079, 5.891], [0.487, 0.898, 7.719], [7.287, 9.061, 9.67], [6.728, 5.855, 12.171], [7.997, 10.326, 7.599], [5.934, 3.531, 6.873], [3.774, 6.914, 6.303], [7.816, 2.754, 9.748], [1.994, 1.964, 12.415], [2.554, 8.522, 11.324], [7.532, 3.424, 6.815], [5.244, 6.139, 14.368], [3.947, 5.738, 9.054], [5.308, 9.598, 5.943], [4.627, 8.132, 5.591], [0.841, 7.464, 6.694], [4.285, 0.281, 5.525], [8.691, 10.054, 14.381], [7.104, 10.163, 11.929], [9.401, 0.019, 10.474], [6.752, 4.236, 12.161], [4.343, 5.45, 5.839], [10.496, 6.404, 9.428], [6.19, 6.944, 13.24], [7.173, 1.267, 9.852], [9.209, 2.833, 10.548], [2.28, 3.436, 11.742], [3.986, 5.852, 10.556], [8.032, 3.656, 12.944], [1.712, 0.873, 5.46], [1.222, 7.768, 11.838], [9.49, 2.202, 14.519], [3.88, 2.615, 21.36], [3.814, 7.143, 16.058], [3.73, 4.238, 15.119], [9.081, 7.861, 23.315], [2.94, 2.473, 15.706], [10.378, 2.61, 22.943], [2.466, 7.863, 21.842], [5.13, 2.611, 22.945], [6.601, 9.611, 21.553], [7.102, 0.854, 17.668], [10.186, 9.424, 18.118], [9.13, 6.11, 21.357], [4.033, 9.535, 19.179], [9.08, 0.863, 23.315], [10.378, 6.11, 22.943], [10.379, 9.61, 22.944], [7.715, 0.861, 21.839], [1.592, 4.268, 17.883], [7.599, 6.015, 17.918], [3.962, 6.081, 19.264], [1.149, 4.968, 15.935], [9.13, 9.609, 21.358], [3.832, 7.864, 23.318], [6.514, 4.249, 17.821], [0.512, -0.041, 15.354], [3.831, 4.367, 23.319], [2.465, 4.364, 21.843], [9.157, 6.044, 19.215], [6.212, 4.04, 15.821], [1.022, 4.361, 23.365], [3.831, 0.864, 23.318], [9.081, 4.362, 23.316], [1.353, 6.113, 21.554], [2.512, 6.192, 17.758], [9.131, 2.611, 21.357], [6.274, 7.86, 23.363], [2.19, 9.806, 18.108], [6.603, 2.61, 21.554], [10.354, 4.349, 18.884], [5.129, 9.61, 22.944], [0.728, 0.58, 17.541], [5.233, 7.644, 19.725], [6.274, 0.86, 23.366], [5.154, 6.082, 17.432], [1.352, 2.611, 21.556], [1.352, 9.613, 21.555], [7.716, 4.361, 21.84], [9.904, 7.635, 15.144], [2.465, 0.862, 21.844], [1.276, 7.956, 18.201], [2.68, 7.86, 19.72], [7.715, 7.861, 21.84], [6.403, 7.773, 18.108], [0.357, 1.62, 19.111], [8.187, 0.771, 19.556], [3.88, 9.612, 21.36], [5.129, 6.11, 22.943], [6.601, 6.11, 21.553], [3.881, 6.114, 21.359], [7.942, 4.352, 19.77], [7.576, 8.603, 16.653], [1.023, 7.861, 23.367], [5.724, 2.194, 18.356], [5.952, 9.897, 18.533], [9.172, 2.646, 19.292], [5.093, 4.312, 19.407], [3.5, 1.026, 19.588], [1.023, 0.86, 23.367], [4.259, 8.35, 17.504], [6.274, 4.36, 23.365], [7.967, 7.97, 19.601], [10.212, 6.578, 17.477], [1.222, 2.431, 16.709], [0.04, 4.253, 13.043], [1.92, 7.972, 15.895], [4.725, 8.587, 15.06], [6.403, 0.484, 15.839], [7.496, 7.508, 13.983], [10.231, 5.931, 15.826], [3.724, 0.702, 15.936], [9.124, 0.802, 16.739], [9.351, 9.115, 19.618], [10.299, 1.509, 10.692], [7.994, 2.843, 17.669], [2.526, 4.511, 19.74], [0.824, 8.781, 14.779], [4.978, -0.184, 15.112], [0.423, 1.511, 12.288], [3.36, 3.182, 17.746], [5.003, 0.131, 13.378], [1.15, 4.748, 11.787], [4.228, 2.651, 19.265], [2.301, 2.029, 13.955], [10.486, 7.643, 19.751], [8.291, 8.514, 15.11]]}, "run_times": ["melt and quench of 2 cells with the learned potential PET-MAD, 64 runs (167 atoms): 1,915 to 5,042 s each on 4 vCPUs (AMD EPYC, Intel Xeon).", "r²SCAN relaxation, 128 runs (167 atoms): 102 to 1,306 s each on 16 vCPUs (AMD EPYC, Intel Xeon).", "HSE06 single point, 4 runs (167 atoms): 376 to 426 s each on 16 vCPUs (AMD EPYC)."]}